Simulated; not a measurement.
{"film": "amorphous In–Ga–Zn oxide (In:Ga:Zn = 2:3:1)", "defect": "one or two trapped holes", "series": "Trapped holes in amorphous In–Ga–Zn oxide (In:Ga:Zn = 2:3:1), from site to site", "method": "Plane-wave PAW DFT in our DFT code, at the one k-point (¼, ¼, ¼) and at the film's own fixed lattice. r²SCAN found the structures, with the middle of a smooth cutoff at 330 eV in the searches and then at 540 eV. HSE06, DD-PBE0 and HISS are single points at those structures, at 510 eV. DD-PBE0 has 1/ε∞ = 0.282 of exact exchange, by the film's calculated ε∞, and HISS is a double range-separated hybrid. An even number of electrons was relaxed without spin, and then tested for a lower magnetic state in r²SCAN, but not in the hybrids. \"HSE06, relaxed\" is no single point, but has each structure converged again in HSE06. At each charge DFT relaxed starting structures about the site. Where a first round of those gave a form of the wanted sort, with an even number of electrons, a learned potential proposed more. The lowest form of that sort was taken, which needn't be the lowest in the cell. Where hops were searched, it then settled, step by step, into any lower minimum that it reaches with its charge kept, either over less than 0.2 eV or, if that minimum is no hop away, by a way no higher than its lowest hop. The film wasn't annealed about it. No atom comes or goes, and charge 0 is the perfect film. At +2 two O are bonded, as a peroxide. The first starts lay within about 3.5 Å of the chosen O, and were followed wherever they relaxed to. At +1 one hole is trapped, within 4.2 Å of the chosen O, and may lie on other atoms. A single hole counts as trapped if two atoms have at least 0.45 of its spin in r²SCAN, by Hirshfeld's moments. r²SCAN tends to spread a hole, and to distort the film too little about it. It may find none where a hybrid would, and the hybrids' single points may bind one too weakly. That, or a missed form, would make the correlation energy U too low. So a hole was also relaxed in HSE06 directly, with the metals pushed back from one O near the defect, and the spin set there. It began from r²SCAN's lowest minimum, or from the form with no hole, and r²SCAN's starts may include its result. In \"HSE06, relaxed\", levels and comparisons between sites take the lower of the two forms, unless that hole went over 4.2 Å away. Where it's over 0.1 eV the lower, those comparisons leave out the other methods' values that involve this charge, as a film's means always do. They leave out those values in every method where HSE06's hole didn't stay at the defect, and r²SCAN's lies over 0.2 eV above one that spread or went elsewhere. A formation energy has the Fermi level at the same method's conduction edge and has Kumagai and Oba's correction for a charge's images. A level (q/q′) is the Fermi level at which those charges' lowest forms tie. Unless they say otherwise, levels are counted from the same method's conduction edge in the perfect cell, with its atoms at rest, so a positive one is in the band. The valence edge is that cell's highest filled level, and a level under it means that the holes would rather be in the band. Two charges' forms may lie at different places, and what is calculated from both then includes the energy of that move. The edges are from a 2×2×2 mesh through Γ. Electrons that spread over more than a quarter of the atoms are the band's, and give no value. Atoms' charges and spins, lengths and harmonic wavenumbers are r²SCAN's, the last with all but the defect's own atoms held. A free energy adds the ideal gases, those atoms' modes and an O₂'s spin states, less the chosen O's three modes for each O of the film that those atoms include or replace, and no other change in the film's vibrations or edges. To see whether the glass itself had relaxed, each of r²SCAN's forms was undone and relaxed, which can miss a gain. A form one hop away wasn't, and may include one. It's the end of a hop that was recorded, and others may end lower. In, Ga and Zn count as bonded to O, F or N within 2.65, 2.35 and 2.5 Å, and to Cl within 0.35 more. Two anions are bonded within 2.1 Å, or 2.3 with Cl. A metal's count of O leaves out an added O₂. Its bond to O is broken or made if it passes that length by 0.15 Å on both sides. Coordinates are in Å from the middle of the defect's anions, or from the O that has most of a lone hole, as are a form's distances to the chosen site and to other forms. The film's change leaves out any atom that is added or taken out, with its bonds.", "film's_making": "The film is modelled by 8 cubic, periodic and stoichiometric cells of 174 atoms, with no surface and no hydrogen of their own. A learned potential cooled each from a melt, at 10 K/ps from 1,900 to 700 K, at no pressure. r²SCAN relaxed the cells to zero pressure, though a cube keeps a shear stress of about 1 GPa, and aged them: it put a vacancy (neutral, and +2) or a proton at each O, or a hydride beside each metal atom, relaxed, undid that and relaxed again, and kept any form that was over 0.04 eV lower with no O–O or metal–metal bond. A wider search can still find lower ones. A sputtered or ALD film isn't made so, and its structure may differ.", "known_errors": "At 30 sites of ten such defects in three compositions, r²SCAN's search was repeated with up to twice the starts and other random shakes. Of their 55 forms, 51 kept their energy within 0.05 eV. The other four differed by 0.3 to 0.5 eV (20 to 35% of r²SCAN's mean gap), two each way, so a search can miss a lower form. In cells four times as large, relaxed again in r²SCAN at the lower cutoff and with no new search, 55 formation energies moved by 0.13 eV, and 39 levels by 0.12 (root mean squares; both about 9% of that gap). Those of charged added O, of two holes and of two trapped electrons moved by up to 0.5. One lone hole spread further there. At the same structures, 16 r²SCAN levels differed in VASP by 0.04 eV, and 47 formation energies by 0.08 (root mean squares; 3 and 6% of that gap). From each method's conduction edge, 27 two-electron levels of added O, and of N, F or Cl in an O's place, lay on average 0.60 eV higher in r²SCAN than in the RPA with G₀W₀'s edge, and 0.42 higher in HSE06 (20 and 14% of G₀W₀'s gap). DD-PBE0's and HISS's differed from the RPA's by 2 and 4% of it (root mean squares).", "lab_check": "No energy or level of this defect in an amorphous film was compared with a measurement, so those and their trends with composition are unchecked. We found no sound measured energy of a peroxide of In, Ga or Zn. In crystals, the enthalpies of making Li₂O₂, SrO₂ and BaO₂ from their metals' oxides and O₂ were compared with measured ones, at 298 K and with r²SCAN's harmonic modes. HSE06's were too high by 0.29 eV for each added O (a root mean square; 49% of their size), which misses our bar of 0.2 eV, DD-PBE0's by 49%, HISS's by 41% and r²SCAN's by 27%. HSE06's changes between metals were off by 17% of the measured changes, within our bar of 50%. In crystalline β-Ga₂O₃ a spin resonance is put down to a hole that traps itself on one O, though that is disputed. r²SCAN's search found none there, which is a miss. HSE06's direct relaxation was added after that, and so doesn't count, but traps one, with its level 0.14 eV (3% of the gap) over the valence edge. HSE06's gap of amorphous InGaZnO₄ is 21% under measured ones, and DD-PBE0's and HISS's are 8 to 9% over.", "cell": {"atoms": "In24 Ga36 Zn12 O102", "side_Å": 12.95, "film's_density_g/cm³": 5.81}, "site": "cell 5, site 133, an O that was chosen for having the largest share of its cell's highest filled level in r²SCAN, though its defect then led to a lower form of the cell", "that_O_in_the_perfect_film": {"its_metals_(and_how_many_O_each_has)": "Ga at 1.86 Å (5 O), Zn at 1.88 Å (4 O), In at 2.06 Å (5 O)", "Bader_charge_e": -1.27, "electron's_potential_energy_over_the_mean_at_O_eV": 0.27, "atoms_within_3.5_Å_of_it_xyz": "O 0.00 0.00 0.00; Ga 1.55 0.13 -1.03; Zn -0.84 1.49 0.78; In 0.22 -1.70 1.15; O 2.60 -0.77 0.38; O -0.22 2.96 -0.32; O -0.49 -2.99 -0.40; O 2.48 1.82 0.02; O 1.70 -1.45 -2.19; O 0.61 -0.75 2.99; O 1.40 1.10 -2.62; O -2.81 -1.51 0.47; O -2.68 1.93 -0.11"}, "cell's_gap_eV": {"r²SCAN": 1.54, "HSE06": 2.61, "DD-PBE0": 3.62, "HISS": 3.57, "HSE06, relaxed": 2.65}, "calculated_static_permittivity_in_the_correction": 12.9, "charges": [{"charge": "+2", "starting_structures": "48, of which 5 shared their charge with a band, or had no bond to hold it", "it_is": "a peroxide ion", "bonds": ["O–O at 1.494 Å"], "its_anions": [{"atom": "O", "its_metals_(and_how_many_O_each_has)": "Ga at 1.93 Å (4 O), Zn at 2.08 Å (5 O), Ga at 2.31 Å (5 O)", "Bader_charge_e": -0.7}, {"atom": "O", "its_metals_(and_how_many_O_each_has)": "Ga at 1.90 Å (5 O), Zn at 2.11 Å (4 O), In at 2.54 Å (6 O)", "Bader_charge_e": -0.72}], "from_the_chosen_site_Å": 2.88, "film's_change": {"furthest_move": "O by 3.10 Å", "move_over_0.5_Å": "4 O", "bonds_broken": "4 In–O, 2 Ga–O and 1 Zn–O", "bonds_made": "2 Ga–O and 2 Zn–O"}, "atoms_within_3.5_Å_xyz": "O 0.21 0.22 -0.68; O -0.21 -0.22 0.68; Ga 0.29 1.53 1.22; Ga -1.46 0.74 -1.50; Zn 0.58 -2.17 0.83; Zn 1.96 -0.41 -1.58; O -0.28 2.69 -0.09; O -2.72 0.69 -0.18; O 1.46 -2.26 -0.94; O 2.07 1.32 1.62; In -2.60 -1.05 0.93; O -1.39 -0.79 -2.62; O 1.55 1.73 -2.13; O -1.23 -2.57 1.35; O 3.36 -0.36 -0.14", "its_own_atoms'_wavenumbers_cm⁻¹": [862, 547, 510, 338, 278, 228], "formation_energy_eV": {"r²SCAN": 3.17, "HSE06": 3.41, "DD-PBE0": 4.27, "HISS": 4.24, "HSE06, relaxed": 3.45}, "of_which_the_images'_correction_in_r²SCAN_eV": 0.29}, {"charge": "+1", "starting_structures": "12, of which 9 trapped their charge on other atoms", "atoms_with_at_least_0.1_of_the_hole's_spin": [{"atom": "O", "its_metals_(and_how_many_O_each_has)": "Zn at 1.99 Å (4 O), Ga at 2.07 Å (5 O), In at 2.18 Å (6 O)", "Bader_charge_e": -0.89, "spin": 0.67}], "from_the_chosen_site_Å": 3.03, "film's_change": {"furthest_move": "Ga by 0.18 Å"}, "atoms_within_3.5_Å_xyz": "O 0.00 0.00 0.00; Zn -0.64 -1.55 1.07; Ga -1.79 0.31 -1.00; In 1.94 0.93 0.37; O -1.25 2.14 -0.92; O -2.43 -1.09 0.15; O -1.09 -0.52 -2.54; O 1.21 1.29 2.28; O 1.29 1.14 -2.35; O 0.25 -2.95 0.24; O 2.74 -1.16 0.27; O -1.84 1.55 1.81; Ga 0.72 -0.47 -3.03; Ga 0.39 2.63 -1.70; Ga -0.43 0.85 3.01; O -1.31 -0.84 2.75; O 1.48 2.91 -0.24; O 1.64 -1.91 -2.37", "formation_energy_eV": {"r²SCAN": 1.75, "HSE06": 2.16, "DD-PBE0": 2.59, "HISS": 2.57, "HSE06, relaxed": 2.13}, "of_which_the_images'_correction_in_r²SCAN_eV": 0.11, "the_hole_as_it_relaxed_in_HSE06_directly,_with_that_method's_lengths_and_spins": {"atoms_with_at_least_0.1_of_the_hole's_spin": [{"atom": "O", "its_metals_(and_how_many_O_each_has)": "Zn at 1.97 Å (4 O), Ga at 2.03 Å (5 O), In at 2.18 Å (6 O)", "spin": 0.78}, {"atom": "O", "its_metals_(and_how_many_O_each_has)": "Ga at 1.85 Å (4 O), Ga at 1.97 Å (5 O), Zn at 2.06 Å (4 O), In at 2.50 Å (6 O)", "spin": 0.11, "from_the_first_Å": 2.48}], "from_the_chosen_site_Å": 0.15, "from_the_other_charges'_forms_Å": {"+2": 2.8}, "film's_change": {"furthest_move": "Ga by 0.28 Å"}, "formation_energy_eV": {"HSE06, relaxed": 2.76}}}], "between_the_charges'_forms_in_r²SCAN_Å": {"+2 and +1": 4.8}, "levels_from_the_conduction_edge_eV": {"(+2/0)": {"r²SCAN": -1.59, "HSE06": -1.7, "DD-PBE0": -2.13, "HISS": -2.12, "HSE06, relaxed": -1.72}, "(+2/+1)": {"r²SCAN": -1.42, "HSE06": -1.25, "DD-PBE0": -1.68, "HISS": -1.66, "HSE06, relaxed": -1.31}, "(+1/0)": {"r²SCAN": -1.75, "HSE06": -2.16, "DD-PBE0": -2.59, "HISS": -2.57, "HSE06, relaxed": -2.13}}, "those_levels_over_the_valence_edge_eV": {"(+2/0)": {"r²SCAN": -0.05, "HSE06": 0.91, "DD-PBE0": 1.49, "HISS": 1.45, "HSE06, relaxed": 0.93}, "(+2/+1)": {"r²SCAN": 0.12, "HSE06": 1.37, "DD-PBE0": 1.94, "HISS": 1.9, "HSE06, relaxed": 1.34}, "(+1/0)": {"r²SCAN": -0.21, "HSE06": 0.45, "DD-PBE0": 1.03, "HISS": 0.99, "HSE06, relaxed": 0.52}}, "correlation_energy_U,_the_second_electron's_level_less_the_first's_eV": {"r²SCAN": -0.33, "HSE06": -0.92, "DD-PBE0": -0.91, "HISS": -0.91, "HSE06, relaxed": -0.82}, "notes": ["Adding this defect and undoing it lowered the cell by 0.34 eV in r²SCAN, so the search began again from the lower cell, in which the chosen O may have moved, and all values are counted from that.", "At charge +2, a lower form was kept from the search before that. Its film's change may include the difference between the two cells.", "At charge +1, r²SCAN's search also reached a form that is 0.26 eV lower, but isn't counted, as it traps its charge on other atoms.", "In r²SCAN the level (+2/0) is under the valence edge, so that charge's holes would rather be in the band.", "In r²SCAN the level (+1/0) is under the valence edge, so that charge's holes would rather be in the band."], "note_on_the_runs": "A run of rough relaxations has up to four, with the time of all and the steps of the longest.", "run_times": ["rough r²SCAN relaxations of a search, in our DFT code, 60 runs (174 atoms): 76 to 2,769 s each on 4 vCPUs (AMD EPYC, Intel Xeon).", "relaxations with a learned potential, and not DFT, 2 runs (174 atoms): 6 to 11 s each on one shared H100.", "r²SCAN relaxation and single point, in our DFT code, 5 runs (174 atoms): 227 to 610 s each on 8 vCPUs (AMD EPYC, AMD EPYC 9755, Intel Xeon).", "single points in HSE06, DD-PBE0, HISS, with the search for lower states, in our DFT code, 3 runs (174 atoms): 42 to 115 s each on one H100.", "HSE06 relaxation and single point, in our DFT code, 4 runs (174 atoms): 26 to 80 s each on one H100.", "r²SCAN force constants by finite differences, in our DFT code, 2 runs (174 atoms): 371 to 411 s each on 8 vCPUs (Intel Xeon).", "single points in r²SCAN, HSE06, DD-PBE0, HISS, with the search for lower states, in our DFT code (174 atoms): 143 s on one H100.", "single points in HSE06, with the search for lower states, in our DFT code (174 atoms): 44 s on one H100."]}